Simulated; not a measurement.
{"formula": "CsBF4", "space_group": "Pnma", "property": "lattice thermal conductivity", "of": {"temperature_K": 600}, "method": {"name": "the phonons' Boltzmann equation with three-phonon, four-phonon and isotope scattering, and wave-like tunnelling between branches, on forces from r²SCAN", "program": "The DFT code, phono3py 4.13 and FourPhonon 1.3, with our own scripts for the force constants", "known_error": "In our tests near 300 K, some in PBEsol, crystals that were too anharmonic for this method or had imaginary modes came out at 0.3 to 4 times the measured value."}, "notes": ["An element's sites are numbered in the order in which the structure lists them.", "Wavevectors q are in the reciprocal axes of the conventional cell.", "The remaining notes are on the crystal's structure and ground state.", "The gap of a halide in r²SCAN is typically 25 to 35% too narrow, by our tests."], "caution": "Some of these results are doubtful; see the notes after them.", "structure": {"cell": {"a": 9.73, "b": 5.702, "c": 7.653}, "sites": [["Cs", "4c", 0.1967, 0.25, 0.1559], ["B", "4c", 0.0406, 0.25, 0.7047], ["F", "4c", 0.1237, 0.25, 0.556], ["F", "4c", 0.4013, 0.25, 0.8405], ["F", "8d", 0.0693, 0.0494, 0.806]], "relaxed_in": "r²SCAN", "starting_structure": "a measured one from the Crystallography Open Database"}, "values": {"conductivity_W_per_m_K": null}, "ground_state": {"method": "r²SCAN", "program": "dft", "energy_above_hull_meV_per_atom": 0, "magnetic_order": "none"}, "notes_on_the_results": {"notes": ["The conductivity isn't settled, since at 600 K the calculated widths of its phonons are on average 67.4% of their frequencies, counting none as over 100%, and we trust this perturbation theory only up to 8%. Without four-phonon scattering, whose calculated rates are unsure once they are so high, the mean width would be 13.6%. The fitted force constants give no imaginary phonon.", "The solution itself came to 1.45 W/(m K), as a mean over directions. That and the figures below may be far off, and count as no values. In our tests, crystals that were too anharmonic mostly came out at 0.4 to 0.9 times their measured conductivities, but CuI at 4 times. The force constants were fitted to the forces in 58 randomly displaced supercells, with Born charges found by perturbation theory with r²SCAN.", "By direction, the solution came to 1.67 W/(m K) along a, 1.26 along b and 1.42 along c.", "The heat capacity is 2.09 MJ/(m³ K). In displacements as large as classical thermal motion's, the cubic forces are 22% of the harmonic ones. The strongest bonds set that figure, which says little of a loosely held atom. Over all the modes, most of which carry little heat, the phonons' widths are on average 67.4% of their frequencies, and would be 13.6% without four-phonon scattering. Four-phonon collisions make 84% of the scattering of those that carry the heat.", "Half of the heat is carried by phonons below 27 cm⁻¹, and nine tenths below 1049, in a spectrum that reaches 1150 and whose widest gap runs from 766 to 1018. Half is carried by free paths of over 0.11 nm, in modes that hold 1.3% of the heat capacity. Half is carried by phonons that are faster than 1.2 km/s, and half by those that live longer than 0.11 ps. These medians follow whichever modes still carry the heat, so more scattering can raise them.", "By frequency, in steps of 200 cm⁻¹ from zero, the shares of the heat are 80, 7, 1, 0, 0 and 13%. By branch, counted from the lowest at each wavevector, the first 6 carry 25, 26, 3, 4, 3 and 1%, and the other 66 together 38%.", "These are the 8 modes with the largest shares of the heat on this mesh of 315 wavevectors, each with its number of equivalent wavevectors, its frequency, speed and lifetime, and their joint share: branch 1 at q = (0, 0, 1/7), ×2, 7 cm⁻¹, 1.1 km/s, 3.2 ps, 5.5%; branch 2 at q = (0, 0, 1/7), ×2, 9 cm⁻¹, 1.4 km/s, 2.1 ps, 5.1%; branch 2 at q = (0, 1/9, 1/7), ×4, 14 cm⁻¹, 1.5 km/s, 0.79 ps, 4.5%; branch 1 at q = (0, 1/9, 0), ×2, 7 cm⁻¹, 1.1 km/s, 2.0 ps, 3.4%; branch 2 at q = (1/5, 0, 0), ×2, 11 cm⁻¹, 1.6 km/s, 0.69 ps, 2.7%; branch 2 at q = (1/5, 1/9, 1/7), ×8, 18 cm⁻¹, 1.6 km/s, 0.14 ps, 1.6%; branch 1 at q = (0, 2/9, 1/7), ×4, 20 cm⁻¹, 1.6 km/s, 0.33 ps, 1.6%; branch 2 at q = (1/5, 0, 1/7), ×4, 14 cm⁻¹, 1.5 km/s, 0.27 ps, 1.6%. The modes nearest Γ also stand for the longer waves that the mesh misses, so their shares, and those of the lowest frequencies, depend on the mesh. The four-phonon rates are sampled at random, so the lifetime and share of a mode that is scattered mostly that way can be far off.", "It would be 131% higher without four-phonon scattering, the same with one isotope of each element, and the same by relaxation times. Tunnelling between modes gives 99% of it, or 1.4 W/(m K), which is left out of the shares of the heat above. In grains of 100 nm, whose walls scatter every phonon, it is 1.45 W/(m K), or 100% as much. That includes 1.4 W/(m K) of tunnelling, which was calculated again with the walls' scattering added to the modes' widths. Of the heat in those grains, tunnelling aside, half is carried below 27 cm⁻¹ and nine tenths below 1050, and the lowest three branches carry 54%. With tunnelling, the conductivity within such a grain is 1.67 W/(m K) along a, 1.26 along b and 1.42 along c. Tunnelling isn't calculated again for the mean values without four-phonon scattering and with one isotope of each element, but is held at 1.4 W/(m K).", "By the fitted force constants, the lowest optical mode at Γ is 23 cm⁻¹, with 72% of its kinetic energy on F (38% on F1 and 32% on F2) and 23% on Cs; and the lowest mode of the waves that double the cell, at q = (1/2, 0, 0), is 22 cm⁻¹, moving the atoms mostly along c, with 58% of its kinetic energy on Cs and 38% on F (15% on F1 and 13% on F3). Under 40 cm⁻¹ the fit can be off by tens of cm⁻¹, and can hide a weak instability. A mode can be low because its atoms are heavy, so these shares needn't show which atom is held most loosely.", "At 600 K its phonons are strongly damped. Heat then also shifts their frequencies, which is left out, and can change the value by a third or more. The widths and the four-phonon share may be too high, and the conductivity too low, since the crystal has stiff bonds, with phonons up to 1150 cm⁻¹, and where such bonds swing, as in a molecular ion, this method can overstate four-phonon scattering.", "In its harmonic spectrum, by frozen waves, a mode at Γ or on the zone's boundary is too soft, beside the calculation's noise, to be sure of its frequency or that it's real.", "The remaining notes are on the crystal's structure and ground state.", "Learned potentials relaxed some other structures of this formula and put them higher, and DFT didn't calculate them, so one may still be lower."]}, "run_times": {"this_property": ["Drawing of randomly displaced supercells: 2 s on 4 vCPUs (AMD EPYC).", "r²SCAN single point, 62 runs: from 6 s (72 atoms, 3 k-points) to 34 s (120 atoms, 6 k-points) on 16 vCPUs (AMD EPYC), summing to 15 min.", "r²SCAN DFPT permittivity and Born charges with their ground state (24 atoms, 24 k-points, further k-points of its own for the field's response): 13 s on 16 vCPUs (AMD EPYC).", "phono3py and FourPhonon, phonon Boltzmann transport with three-phonon scattering and randomly sampled four-phonon processes, after a fit of force constants to given forces (24 atoms, 315 three-phonon q-points): 5.4 min on 16 vCPUs (AMD EPYC).", "Together these used 5.6 vCPU-hours."]}}